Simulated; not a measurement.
{"formula": "Ba2Sr2Sb2S", "space_group": "I4/mmm", "property": "effective masses", "method": {"name": "r²SCAN+rVV10 without spin–orbit coupling or phonons, as the bare bands' conductivity masses, averaged over each edge's carriers at 300 K", "program": "The DFT code and BoltzTraP2 26.3.1", "known_error": "In our tests against HSE06 with spin–orbit coupling, r²SCAN's mean masses were 8% off for the electrons of 12 semiconductors and 13% off for the holes of nine, which were mostly too light."}, "notes": ["A carrier's mass is the harmonic mean over directions.", "The distance to the next band is the least at one k-point, among the states within 0.1 eV of the edge.", "Spin–orbit coupling on its heavy atoms can change the masses markedly.", "Coordinates of k are in the reciprocal axes of the conventional cell.", "The remaining notes are on the crystal's structure and ground state.", "Without spin–orbit coupling, a narrow gap in r²SCAN+rVV10 of a compound of Sb, Te, Hg or Tl can be too wide as well as too narrow.", "With spin–orbit coupling a gap in r²SCAN+rVV10 is usually too narrow, so it needn't be nearer the real one than the gap without."], "values": {"electron_mass_mₑ": 0.31, "electron_masses_by_direction_mₑ": {"in the ab plane": 0.23, "along c": 1.1}, "electron_density_of_states_mass_mₑ": 0.36, "effective_density_of_conduction_states_at_300_K_per_cm3": 5.4e+18, "conduction_bottom_at": "zone-boundary point k = (0, 0, 1)", "distance_to_the_next_conduction_band_eV": 0.58, "hole_mass_mₑ": 0.69, "hole_masses_by_direction_mₑ": {"in the ab plane": 1.6, "along c": 0.32}, "hole_density_of_states_mass_mₑ": 1.6, "effective_density_of_valence_states_at_300_K_per_cm3": 5.2e+19, "valence_top_at": "near k = (0.06, 0.05, 0)", "distance_to_the_next_valence_band_eV": 0.05}, "structure": {"cell": {"a": 5.478, "c": 18.052}, "sites": [["Ba", "4e", 0, 0, 0.1763], ["Sr", "4c", 0, 0.5, 0], ["Sb", "4e", 0, 0, 0.3702], ["S", "2a", 0, 0, 0]], "relaxed_in": "r²SCAN+rVV10", "starting_structure": "a calculated one from the Alexandria database"}, "ground_state": {"method": "r²SCAN+rVV10", "program": "dft", "energy_above_hull_meV_per_atom": 45, "magnetic_order": "none"}, "run_times": {"this_property": ["r²SCAN+rVV10 single point with band energies, 2 runs (7 atoms, 100 k-points): 8 s (bands at 1 k-point) and 18 s (bands at 30 k-points) on 4 vCPUs (AMD EPYC).", "r²SCAN+rVV10 single point with band energies, 5 runs (7 atoms, 100 k-points): from 8 s (bands at 198 k-points) to 12 s (bands at 320 k-points) on 16 vCPUs (AMD EPYC), summing to 51 s.", "BoltzTraP2, band interpolation and Boltzmann transport (7 atoms, 4 bands, 438 irreducible k-points): 9 s on 4 vCPUs (Intel Xeon).", "Together these used 16 vCPU-minutes."]}}